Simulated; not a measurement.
{"reaction": "[Sn(H₂O)₅]²⁺ + NH₂OH ⇌ [Sn(NH₂OH)(H₂O)₄]²⁺ + H₂O", "what": "Binding of NH₂OH, to give Sn(II) with 1 × hydroxylamine, at a net charge of +2", "ligand": {"name": "hydroxylamine", "as_a_neutral_molecule": "NH₂OH", "SMILES_without_its_movable_protons,_and_with_its_donors_numbered": "[NH2:1][O-:2]"}, "about": "An equilibrium in water at 25 °C and infinite dilution, of the sort that decides what wet etches, cleans and polishes dissolve and keep in solution. A complex here has one central atom, and is given in its lowest form found, with whatever number of bound waters that has. Ions and ligands are crossed to fill series, so many of these species would really precipitate, polymerise or react further, or form too slowly to be seen, and none of that is considered.", "series": ["Binding of NH₂OH, to give M(II) with 1 × hydroxylamine, at a net charge of +2", "Binding of L, with a charge of 0, to give Sn(II) with 1 × L, at a net charge of +2", "Binding of NH₂OH, to give Sn(II) with n × hydroxylamine, at a net charge of +2"], "method": {"solvent": "There are two models of the water, both inside a continuum. The fuller one gives each solute 12 explicit outer waters, beyond any that are bound to its centre. The other has no outer waters. The continuum has no hydrogen bonds, and hydrates small or highly charged ions too weakly, so without outer waters a reaction that neutralises charge is often too favourable by many powers of ten.", "structures": "The learned potential OrbMol-v2, with a cheap continuum and corrections from DFT, searched the number of bound waters, the donors, the protons' places, the shape and the conformation. The lowest forms were then relaxed in B3LYP-D4 by PySCF, in C-PCM water with SMD's radii, with def2-SVP on H to F, def2-TZVP on heavier atoms (less the main groups' f functions), and diffuse functions on N, chalcogens and halogens. They were ranked by their free energy in ωB97M-V, the main method, less 8 kJ/mol for each bound water, which is our estimate of its gain from outer waters. The lowest was given outer waters, as were any close second and any likely form with one or two more bound waters, which may last only among outer ones. The lowest of those was then taken, by that method and the potential's vibrations, or by DFT's own where those were in doubt. It's used in every method. The model with no outer waters uses the form from which that cluster was begun, which needn't be its own lowest. Except under its clusters, a species is described below as it is with no outer waters.", "outer_waters": "The learned potential searched about 250 arrangements of the outer waters on that form, and B3LYP-D4 relaxed the whole of the likeliest cluster in which the solute keeps its protons and ligands. Its vibrations are from one-sided differences of DFT's forces, less the potential's estimate of their anharmonic error. A solute X has the chemical potential of X(H₂O)₁₂, less that of (H₂O)₁₂ at a twelfth of the liquid's concentration. One minimum so stands for the liquid's many arrangements. Bound waters may come off as it relaxes, which leaves more than 12 outer ones, and those further ones are subtracted at water's own chemical potential. The solute's conformation isn't searched again among the waters, so it may keep an inner hydrogen bond that they would really open. A free ligand, or an ion with only water's ligands, usually has the mean of two or three independent searches. Any CCSD(T) value with outer waters is ωB97M-V's, plus what CCSD(T) changes in the reaction without them, in which each proton is for this counted as H₃O⁺ less H₂O. There is none if a species has another form among the waters.", "free_energies": "All methods share the terms for nuclear motion: a rigid rotor with B3LYP-D4's unscaled harmonic vibrations, from differences of its forces, with Grimme's free-rotor entropy for modes under about 100 cm⁻¹. Small imaginary wavenumbers, which waters' nearly free turns often give, count as real. The terms include the spin's multiplicity and the symmetry number, which for a complex and its clusters is that of its donors on the nearest ideal polyhedron, halved if it's chiral and its ligand isn't. A linear complex has the whole molecule's, if that is larger. Other forms, conformers and orbital degeneracy aren't counted. Solutes are at 1 mol/L, and water is the pure liquid.", "further_searches": "The outer waters of [Sn(H₂O)₅]²⁺ were searched three more times than usual, since its first result was in doubt, and it has the mean of the clusters that are given below.", "energies": "Final energies are single points by PySCF, in the def2-TZVPD basis with density fitting, in SMD's continuum of water at 25 °C, with SMD18's radii for Br and I and at least 2 Å for each metal. Elements past Kr have def2's scalar-relativistic core potentials, and there is no other relativity, no spin–orbit coupling and no counterpoise correction. The second continuum is C-PCM, with 1.2 times the van der Waals radii (1.32 Å for H, and at least 2.4 Å for metals) and no surface tensions. The values in a vacuum are on the same structures. There most ions with two or more negative charges don't bind their last electrons, which only the basis holds in. CCSD(T) is a composite estimate of its basis limit in a vacuum, with ωB97M-V's solvation energy added: Hartree–Fock in quadruple zeta, MP2's correlation extrapolated from triple and quadruple zeta (both by PySCF), and Psi4's DLPNO-CCSD(T) less its local MP2 in triple zeta, with its normal cut-offs, but for a tight one on pairs and looser ones on triples. The bases are jun-cc-pV(n+d)Z for H, B to F and Al to Cl, cc-pwCVnZ for the d block, and aug-cc-pwCVnZ less its highest diffuse shell for the heavier p block, with core potentials from Cu on. The d block's outer cores and the heavier p block's d shells are correlated, and other cores are frozen. On 14 small reactions of ours, the local approximation was 0.014 eV (0.6% of their mean size) from canonical CCSD(T) on average, and at most 0.04 eV (3%), and bound every complex a little too weakly.", "water": "With outer waters, a water molecule's chemical potential is the step from (H₂O)₁₂ to (H₂O)₁₃, by the means of about 16 searches of each. Without them, it's that of one molecule in the continuum, at 55.34 mol/L.", "properties": "Charges, spins and Wiberg's bond orders are of ωB97M-V's orbitals in SMD, in intrinsic atomic orbitals that are built on the free atoms' Hartree–Fock orbitals. The frontier levels are that calculation's too, where the lowest empty one is often a diffuse state, and the dipole is about the centre of mass.", "tests": "Of 464 species that were searched again with twice the starts, 13 came out over 14 kJ/mol lower with outer waters, which is 2.5 powers of ten in a constant, and 13 as much higher. The largest fall was 25 kJ/mol. Of 925 searches of outer waters on ions that had several, 1 ended over 25 kJ/mol above their middle one, or the lower of two. Such a stray is left out, but wouldn't be noticed in a complex with a ligand, which nearly always has only one. In 189 reactions with no outer waters, ωB97M-V/def2-QZVPPD was 2.9 kJ/mol from the main method on average (4.2% of their free energies' mean size). In 189 reactions with no outer waters, ωB97M-V by Psi4 was 0.9 kJ/mol from the main method on average (1.3% of their free energies' mean size).", "runs": "The runs below include those on rival forms, whose warnings needn't apply to the forms that are used."}, "results": [{"model": "with 12 outer waters", "equation": "[Sn(H₂O)₅]²⁺ + NH₂OH ⇌ [Sn(NH₂OH)(H₂O)₄]²⁺ + H₂O", "known_error": "Against 553 binding constants that were measured, or follow from measured constants, ωB97M-V's values with 12 outer waters were 2.5 powers of ten off on average (50% of their mean size), with a mean error of +1.8. The other methods' average misses were: PBE0-D3(BJ) 3.3, r²SCAN-D4 2.9, CCSD(T) 2.5 (on 131). Between like-charged cases that differ only in the ion or the ligand, the 2741 changes were off by 67% of their measured mean size, and 92% of the 1754 of a power of ten or more had the right sign. Within one oxidation state, the 2708 changes were off by 67% of their measured mean size, and 92% of the 1736 of a power of ten or more had the right sign. The check of ωB97M-V, whose marks were 2 powers of ten, 50% and 85%, was missed. For the 270 with a ligand that we class, like this one, as binding by one donor, the mean error was +0.3, with a standard deviation of 1.9. For the 78 with this case's charges, the mean error was +2.4, with a standard deviation of 1.8. For the 15 with this ion, the mean error was +0.1, with a standard deviation of 3.9. Too few have this ligand to give an error for those.", "scatter": "Independent searches of one solute's outer waters scatter by about 6 kJ/mol, which here is a standard deviation of about 1.3 in the value.", "log₁₀ K of binding": {"ωB97M-V": 2.6, "PBE0-D3(BJ)": 2.5, "r²SCAN-D4": 2.8, "CCSD(T)": 3.2}, "agreement": "The 4 methods agree in sign, and span 0.7, or 27% of ωB97M-V's value. They share the structures and the model of the water, whose errors aren't in that spread."}, {"model": "with no outer waters", "equation": "[Sn(H₂O)₅]²⁺ + NH₂OH ⇌ [Sn(NH₂OH)(H₂O)₄]²⁺ + H₂O", "known_error": "Against 553 binding constants that were measured, or follow from measured constants, ωB97M-V's values with no outer waters were 9.3 powers of ten off on average (185% of their mean size), with a mean error of +9.3. The other methods' average misses were: PBE0-D3(BJ) 10.0, r²SCAN-D4 10.1, LC-ωPBE-D3(BJ) 10.4, CCSD(T) 9.1 (on 188). Between like-charged cases that differ only in the ion or the ligand, the 2741 changes were off by 121% of their measured mean size, and 93% of the 1754 of a power of ten or more had the right sign. Within one oxidation state, the 2708 changes were off by 120% of their measured mean size, and 93% of the 1736 of a power of ten or more had the right sign. The check of ωB97M-V, whose marks were 2 powers of ten, 50% and 85%, was missed. For the 270 with a ligand that we class, like this one, as binding by one donor, the mean error was +6.9, with a standard deviation of 5.1. For the 78 with this case's charges, the mean error was +4.3, with a standard deviation of 3.5. For the 15 with this ion, the mean error was +10.8, with a standard deviation of 7.8. Too few have this ligand to give an error for those.", "log₁₀ K of binding": {"ωB97M-V": 4.4, "PBE0-D3(BJ)": 5.2, "r²SCAN-D4": 5.4, "LC-ωPBE-D3(BJ)": 5.4, "CCSD(T)": 5.0}, "agreement": "The 5 methods agree in sign, and span 1.0, or 23% of ωB97M-V's value. They share the structures and the model of the water, whose errors aren't in that spread.", "in_another_continuum": {"ωB97M-V in C-PCM": 6.6}}], "free_energy's_parts_kJ_per_mol": {"ωB97M-V energy in a vacuum": -80.8, "ωB97M-V SMD solvation": 32.8, "B3LYP-D4 nuclear motion, with spin and symmetry": 22.6, "total with no outer waters": -25.4, "ωB97M-V change to the model with outer waters": 10.3, "total with 12 outer waters": -15.1}, "species": [{"species": "[Sn(H₂O)₅]²⁺", "spin": "singlet", "coordination_number": 5, "shape": "irregular, and nearest to square pyramidal", "bonds_to_the_centre": [{"donor": "H₂O", "B3LYP-D4_lengths_Å": [2.319, 2.481, 2.482, 2.491, 2.507], "ωB97M-V_bond_orders": [0.33, 0.26, 0.25, 0.25, 0.25]}], "ωB97M-V_charges_e": {"Sn": 1.26, "H₂O, on average": 0.15}, "most_positive_proton": {"on": "O", "ωB97M-V_charge_e": 0.44, "B3LYP-D4_bond_length_Å": 0.973}, "ωB97M-V_levels_eV": {"highest filled": -10.221, "lowest empty": 0.489}, "ωB97M-V_dipole_D": 5.11, "ωB97M-V_SMD_solvation_energy_kJ_per_mol": -917.5, "CCSD_T1_diagnostic": 0.0118, "B3LYP-D4_zero_point_energy_kJ_per_mol": 315.7, "symmetry_number": 4, "searched": {"relaxations by the learned potential": 264, "constitutions ranked by DFT": 10, "forms that DFT began to relax": 6}, "other_forms": [{"form": "[Sn(H₂O)₆]²⁺", "spin": "singlet", "shape": "pentagonal pyramidal", "donors": {"H₂O": 6}, "free_energy_above_it_with_no_outer_waters_kJ_per_mol": {"ωB97M-V": 6.6, "PBE0-D3(BJ)": 8.4, "r²SCAN-D4": 5.4, "LC-ωPBE-D3(BJ)": 10.0}}, {"form": "[Sn(H₂O)₄]²⁺", "spin": "singlet", "shape": "seesaw", "donors": {"H₂O": 4}, "free_energy_above_it_with_no_outer_waters_kJ_per_mol": {"ωB97M-V": 3.4, "PBE0-D3(BJ)": 4.0, "r²SCAN-D4": 6.8, "LC-ωPBE-D3(BJ)": -0.4}}], "forms_compared_with_outer_waters": {"about": "Each is from its own search, and as DFT left it. Their free energies are by ωB97M-V and the learned potential's vibrations, and are unsure by about 10 kJ/mol. ", "forms": [{"form": "[Sn(H₂O)₅]²⁺", "spin": "singlet", "shape": "square pyramidal", "donors": {"H₂O": 5}, "free_energy_kJ_per_mol": 0}, {"form": "[Sn(H₂O)₆]²⁺", "spin": "singlet", "shape": "pentagonal pyramidal", "donors": {"H₂O": 6}}]}, "its_clusters_with_outer_waters": [{"hydrogen_bonds_given_to_the_outer_waters": 8, "hydrogen_bonds_taken_from_them": 2, "ωB97M-V_charge_on_them_e": 0.56, "B3LYP-D4_bonds_to_the_centre_Å": {"H₂O": [2.218, 2.295, 2.387, 2.653, 2.821]}, "ωB97M-V_chemical_potential_less_that_with_no_outer_waters_kJ_per_mol": -32.2}, {"hydrogen_bonds_given_to_the_outer_waters": 9, "hydrogen_bonds_taken_from_them": 3, "ωB97M-V_charge_on_them_e": 0.55, "B3LYP-D4_bonds_to_the_centre_Å": {"H₂O": [2.281, 2.332, 2.442, 2.587, 2.758]}, "ωB97M-V_chemical_potential_less_that_with_no_outer_waters_kJ_per_mol": -6.0}, {"hydrogen_bonds_given_to_the_outer_waters": 9, "hydrogen_bonds_taken_from_them": 2, "ωB97M-V_charge_on_them_e": 0.58, "B3LYP-D4_bonds_to_the_centre_Å": {"H₂O": [2.224, 2.322, 2.39, 2.698, 2.752]}, "ωB97M-V_chemical_potential_less_that_with_no_outer_waters_kJ_per_mol": -17.1}, {"hydrogen_bonds_given_to_the_outer_waters": 10, "hydrogen_bonds_taken_from_them": 2, "ωB97M-V_charge_on_them_e": 0.6, "B3LYP-D4_bonds_to_the_centre_Å": {"H₂O": [2.259, 2.321, 2.441, 2.565, 2.777]}, "ωB97M-V_chemical_potential_less_that_with_no_outer_waters_kJ_per_mol": -20.9}, {"hydrogen_bonds_given_to_the_outer_waters": 10, "hydrogen_bonds_taken_from_them": 2, "ωB97M-V_charge_on_them_e": 0.63, "B3LYP-D4_bonds_to_the_centre_Å": {"H₂O": [2.229, 2.364, 2.514, 2.525, 2.742]}, "ωB97M-V_chemical_potential_less_that_with_no_outer_waters_kJ_per_mol": -21.6}]}, {"species": "NH₂OH", "spin": "singlet", "the_ligands'_movable_protons_are_on": {"O on N": 1}, "most_positive_proton": {"on": "O", "ωB97M-V_charge_e": 0.421, "B3LYP-D4_bond_length_Å": 0.969}, "ωB97M-V_most_negative_donor's_charge_e": -0.55, "ωB97M-V_levels_eV": {"highest filled": -10.035, "lowest empty": 1.509}, "ωB97M-V_dipole_D": 0.78, "ωB97M-V_SMD_solvation_energy_kJ_per_mol": -21.9, "CCSD_T1_diagnostic": 0.0104, "B3LYP-D4_zero_point_energy_kJ_per_mol": 104.1, "symmetry_number": 1, "searched": {"relaxations by the learned potential": 132, "constitutions ranked by DFT": 2, "forms that DFT began to relax": 3}, "its_clusters_with_outer_waters": [{"hydrogen_bonds_given_to_the_outer_waters": 2, "hydrogen_bonds_taken_from_them": 2, "ωB97M-V_charge_on_them_e": -0.06, "ωB97M-V_chemical_potential_less_that_with_no_outer_waters_kJ_per_mol": 6.5}, {"hydrogen_bonds_given_to_the_outer_waters": 2, "hydrogen_bonds_taken_from_them": 2, "ωB97M-V_charge_on_them_e": -0.05, "ωB97M-V_chemical_potential_less_that_with_no_outer_waters_kJ_per_mol": 9.8}, {"hydrogen_bonds_given_to_the_outer_waters": 1, "hydrogen_bonds_taken_from_them": 2, "ωB97M-V_charge_on_them_e": -0.06, "ωB97M-V_chemical_potential_less_that_with_no_outer_waters_kJ_per_mol": 15.2}]}, {"species": "[Sn(NH₂OH)(H₂O)₄]²⁺", "spin": "singlet", "coordination_number": 5, "shape": "irregular, and nearest to square pyramidal", "bonds_to_the_centre": [{"donor": "O on N of NH₂OH", "B3LYP-D4_lengths_Å": [2.171], "ωB97M-V_bond_orders": [0.5]}, {"donor": "H₂O", "B3LYP-D4_lengths_Å": [2.426, 2.502, 2.513, 2.728], "ωB97M-V_bond_orders": [0.28, 0.24, 0.23, 0.15]}], "ωB97M-V_charges_e": {"Sn": 1.2, "NH₂OH": 0.26, "H₂O, on average": 0.14}, "the_ligands'_movable_protons_are_on": {"amine N": 1}, "most_positive_proton": {"on": "O", "ωB97M-V_charge_e": 0.435, "B3LYP-D4_bond_length_Å": 0.973}, "ωB97M-V_levels_eV": {"highest filled": -9.979, "lowest empty": 0.491}, "ωB97M-V_dipole_D": 8.71, "ωB97M-V_SMD_solvation_energy_kJ_per_mol": -875.8, "CCSD_T1_diagnostic": 0.0122, "B3LYP-D4_zero_point_energy_kJ_per_mol": 365.9, "symmetry_number": 4, "searched": {"relaxations by the learned potential": 528, "constitutions ranked by DFT": 63, "forms that DFT began to relax": 13}, "other_forms": [{"form": "[Sn(NH₂OH)(H₂O)₅]²⁺", "spin": "singlet", "shape": "pentagonal pyramidal", "donors": {"O on N of NH₂OH": 1, "H₂O": 5}, "the_ligands'_movable_protons_are_on": {"amine N": 1}, "free_energy_above_it_with_no_outer_waters_kJ_per_mol": {"ωB97M-V": 6.3, "PBE0-D3(BJ)": 7.5, "r²SCAN-D4": 4.6, "LC-ωPBE-D3(BJ)": 9.9}}, {"form": "[Sn(NH₂OH)(H₂O)₃]²⁺", "spin": "singlet", "shape": "seesaw", "donors": {"O on N of NH₂OH": 1, "H₂O": 3}, "the_ligands'_movable_protons_are_on": {"amine N": 1}, "free_energy_above_it_with_no_outer_waters_kJ_per_mol": {"ωB97M-V": -0.7, "PBE0-D3(BJ)": -0.9, "r²SCAN-D4": 1.2, "LC-ωPBE-D3(BJ)": -4.1}}], "B3LYP-D4_harmonic_wavenumbers_cm⁻¹": "36i 43 71 83 95 97 105 112 115 124 147 157 178 200 203 252 266 292 310 352 382 386 396 416 497 499 543 1067 1208 1216 1519 1553 1569 1572 1572 1575 1608 3252 3399 3468 3730 3738 3739 3753 3809 3817 3820 3834", "B3LYP-D4_atoms_Å": "Sn 0.000 0.000 0.000; N -0.568 -0.361 -3.007; O 0.377 -0.662 -2.033; H -1.518 -0.627 -2.675; H -0.580 0.649 -3.220; O 1.821 -1.729 0.095; O -2.403 -0.843 -0.977; O -0.984 1.901 -1.295; O 1.939 1.381 -0.466; H -0.347 -0.881 -3.867; H 2.333 -1.817 -0.727; H 2.479 -1.542 0.786; H -3.147 -0.267 -0.737; H -2.647 -1.726 -0.654; H -1.902 2.112 -1.057; H -0.486 2.726 -1.168; H 2.124 1.477 -1.416; H 1.886 2.288 -0.118", "its_clusters_with_outer_waters": [{"hydrogen_bonds_given_to_the_outer_waters": 9, "hydrogen_bonds_taken_from_them": 2, "ωB97M-V_charge_on_them_e": 0.47, "B3LYP-D4_bonds_to_the_centre_Å": {"O on N of NH₂OH": [2.237], "H₂O": [2.336, 2.39, 2.601, 2.818]}, "ωB97M-V_chemical_potential_less_that_with_no_outer_waters_kJ_per_mol": -7.8}], "the_first_cluster's_B3LYP-D4_atoms_Å": "Sn 0.000 0.000 0.000; N -1.283 0.356 -2.857; O -0.154 -0.181 -2.225; H -2.111 0.146 -2.253; H -1.183 1.381 -2.972; O 2.102 -1.367 -0.693; O -2.660 -0.601 -0.712; O -1.235 2.039 -0.171; O 1.707 1.536 -0.428; H -1.411 -0.119 -3.781; H 1.925 -2.296 -0.997; H 2.577 -0.945 -1.426; H -3.326 -0.037 -0.268; H -3.038 -1.483 -0.919; H -2.207 1.942 0.001; H -1.126 2.546 -1.006; H 2.053 1.377 -1.349; H 1.457 2.500 -0.409; O -0.734 3.318 -2.592; H -0.056 3.241 -3.316; H -1.420 3.913 -2.930; O -0.062 1.167 -6.223; H -1.000 1.061 -5.998; H 0.324 0.295 -6.040; O 1.124 2.916 -4.501; H 0.703 2.341 -5.190; H 1.526 3.660 -4.974; O -1.731 -1.384 -5.042; H -1.672 -1.220 -5.995; H -2.662 -1.676 -4.868; O -3.846 1.573 0.451; H -3.969 1.648 1.431; H -4.551 2.103 0.050; O 2.260 0.872 -2.986; H 1.392 0.413 -2.902; H 2.049 1.654 -3.542; O 1.052 4.159 -0.574; H 0.422 4.067 -1.321; H 1.791 4.679 -0.926; O 1.544 -3.898 -1.549; H 2.238 -4.246 -2.130; H 0.797 -3.659 -2.148; O -0.608 -2.815 -2.834; H -0.365 -1.910 -2.519; H -0.829 -2.659 -3.773; O -4.195 -2.272 -4.268; H -3.937 -2.583 -3.367; H -4.843 -1.567 -4.116; O -3.151 -3.058 -1.836; H -3.339 -3.922 -1.440; H -2.208 -3.090 -2.139; O -4.030 1.673 3.169; H -3.646 2.483 3.541; H -4.934 1.649 3.523"}], "run_times": ["a search by a learned potential (OrbMol-v2, with a cheap continuum), with single points by B3LYP-D4 in C-PCM water in PySCF, 4 runs (3 to 19 atoms): 18 to 254 s each on 8 vCPUs (AMD EPYC).", "relaxation of the likeliest forms by B3LYP-D4 in C-PCM water, in PySCF, 4 runs (13 to 21 atoms): 118 to 466 s each on 8 vCPUs (AMD EPYC).", "a search by a learned potential (OrbMol-v2, with a cheap continuum), with single points and forces by B3LYP-D4 in C-PCM water in PySCF, 3 runs (19 to 21 atoms): 189 to 365 s each on 8 vCPUs (AMD EPYC, Intel Xeon).", "relaxation of the likeliest forms by B3LYP-D4 in C-PCM water, in PySCF, 2 runs (3 to 5 atoms): 17 to 33 s each on 4 vCPUs (AMD EPYC).", "vibrations by B3LYP-D4 in C-PCM water, in PySCF, 3 runs (3 to 13 atoms): 5 to 442 s each on 4 vCPUs (AMD EPYC).", "def2-TZVPD single points in PySCF, in four functionals in SMD water, and in ωB97M-V also in C-PCM and a vacuum, 13 runs (3 to 21 atoms): 11 to 460 s each on 4 vCPUs (AMD EPYC, Intel Xeon).", "vibrations by B3LYP-D4 in C-PCM water, in PySCF, 5 runs (15 to 21 atoms): 177 to 443 s each on 16 vCPUs (AMD EPYC).", "a search of outer waters by a learned potential (OrbMol-v2, with a cheap continuum), 12 runs (41 to 57 atoms): 546 to 1,226 s each on 32 vCPUs (AMD EPYC, Intel Xeon).", "relaxation with outer waters by B3LYP-D4 in C-PCM water, in PySCF, 12 runs (41 to 57 atoms): 406 to 2,118 s each on 16 vCPUs (AMD EPYC, Intel Xeon).", "def2-TZVPD single points in PySCF, in three functionals in SMD water, 8 runs (52 to 55 atoms): 682 to 1,086 s each on 16 vCPUs (AMD EPYC, Intel Xeon).", "vibrations with outer waters by B3LYP-D4 in C-PCM water, in PySCF, 17 runs (41 to 57 atoms): 809 to 2,657 s each on 32 vCPUs (AMD EPYC, Intel Xeon).", "def2-TZVPD single points in PySCF, in three functionals in SMD water, 3 runs (41 atoms): 702 to 901 s each on 8 vCPUs (AMD EPYC, Intel Xeon).", "def2-TZVPD single points in PySCF, in three functionals in SMD water (57 atoms): 741 s on 32 vCPUs (AMD EPYC)."]}